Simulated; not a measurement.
{"formula": "AgSnO(AsO4)", "space_group": "C2/c", "property": "Bader charges", "method": {"name": "r²SCAN, with Bader's analysis of the density", "program": "our DFT code", "known_error": "In our tests on over 100 crystals, our DFT code's and VASP's mean charges of an element differed by 0.01 e in the median, and by about 0.3 e at most, in perchlorates, where our DFT code's match a calculation with all the electrons."}, "notes": ["A Bader charge is not an oxidation state: in a salt it's usually smaller, and in an alloy it also counts how the atoms share the space.", "Our own script averages the atoms' charges, and gives any maximum of the density on a bond between two like atoms of a non-metal or metalloid to those atoms.", "The values leave out spin–orbit coupling.", "The remaining notes are on the crystal's structure and ground state.", "r²SCAN puts Cu's and Ag's filled d levels too high, so such a compound's gap is typically 0.8 to 1.5 eV too narrow, and can close."], "values": {"mean_charges_e": {"Ag": 0.73, "Sn": 2.65, "As": 2.85, "O": -1.25}, "mean_basin_volumes_Å3": {"Ag": 18.4, "Sn": 9.8, "As": 7.6, "O": 13.8}}, "structure": {"cell": {"a": 6.998, "b": 9.05, "c": 7.32, "beta": 114.95}, "sites": [["Ag", "4e", 0, 0.3321, 0.25], ["Sn", "4a", 0, 0, 0], ["As", "4e", 0, 0.6819, 0.25], ["O", "4e", 0, 0.0788, 0.25], ["O", "8f", 0.1032, 0.2114, 0.6235], ["O", "8f", 0.1838, 0.4315, 0.9159]], "relaxed_in": "r²SCAN", "starting_structure": "a calculated one from the Alexandria database"}, "ground_state": {"method": "r²SCAN", "program": "our DFT code", "energy_above_hull_meV_per_atom": 2, "magnetic_order": "none"}, "run_times": {"this_property": ["Our DFT code, r²SCAN single point with Bader charges (16 atoms, 175 k-points): 14 s on 16 vCPUs (AMD EPYC)."]}}